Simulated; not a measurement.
{"formula": "K4Cu3Br10", "space_group": "I4/mmm", "property": "Bader charges", "method": {"name": "r²SCAN+U+rVV10 (U = 3 eV on Cu), with Bader's analysis of the density", "program": "our DFT code", "known_error": "In our tests on over 100 crystals, our DFT code's and VASP's mean charges of an element differed by 0.01 e in the median, and by about 0.3 e at most, in perchlorates, where our DFT code's match a calculation with all the electrons."}, "notes": ["Sites are numbered by element in the order of the structure's list, and are given only where an element's atoms differ by 0.05 e or more.", "A Bader charge is not an oxidation state: in a salt it's usually smaller, and in an alloy it also counts how the atoms share the space.", "Our own script averages the atoms' charges, and gives any maximum of the density on a bond between two like atoms of a non-metal or metalloid to those atoms.", "Electrons between the atoms, as in an electride, count as an atom's unless the density has a maximum there.", "The remaining notes are on the crystal's structure and ground state.", "r²SCAN+U+rVV10 can choose the wrong magnetic order, or give one to a crystal that really has none."], "caution": "The crystal's structure or ground state is in some doubt; see the notes after the results.", "structure": {"cell": {"a": 5.051, "c": 36.461}, "sites": [["K", "4e", 0, 0, 0.3004], ["K", "4e", 0, 0, 0.4315], ["Cu", "2a", 0, 0, 0], ["Cu", "4e", 0, 0, 0.1417], ["Br", "4c", 0, 0.5, 0], ["Br", "4e", 0, 0, 0.0692], ["Br", "4e", 0, 0, 0.2115], ["Br", "8g", 0, 0.5, 0.1374]], "relaxed_in": "r²SCAN+U+rVV10 (U = 3 eV on Cu)", "starting_structure": "a calculated one from the Alexandria database"}, "values": {"mean_charges_e": {"K": 0.87, "Cu": 0.73, "Br": -0.56}, "charges_of_unlike_sites_e": {"Br1": -0.53, "Br2": -0.52, "Br3": -0.69, "Br4": -0.54}, "mean_basin_volumes_Å3": {"K": 21.9, "Cu": 11.4, "Br": 34.2}}, "ground_state": {"method": "r²SCAN+U+rVV10", "program": "our DFT code", "energy_above_hull_meV_per_atom": 40, "magnetic_order": "ferromagnetic", "kind_of_order_is_decided_in_this_method": false}, "notes_on_the_results": {"notes": ["The remaining notes are on the crystal's structure and ground state.", "The magnetic order is undecided, since the lowest states are too close to rank with confidence.", "The crystal comes out as a metal with its U, which suits insulators: a U favours moments, and an order of charges or orbitals that would open a gap can be missed."]}, "run_times": {"this_property": ["Our DFT code, r²SCAN+U+rVV10 single point with Bader charges (17 atoms, 200 k-points, spin-polarised): 52 s on 16 vCPUs (Intel Xeon)."]}}